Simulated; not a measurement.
{"formula": "NaSc(SeO3)2", "space_group": "Pnma", "property": "relaxed structure and ground state", "method": {"name": "RPBE", "program": "dft", "in_general": "The crystal is relaxed with density functional theory in a plane-wave PAW code, using RPBE, a GGA functional, with spin. DFT starts from a learned potential's guess (PET-MAD or PET-OMat) where that lies near the starting structure, and from the starting structure too where the guess goes far. A few collinear magnetic orders are tried wherever a moment survives, and the relaxation keeps the starting symmetry unless such an order lowers it. All this is at 0 K, for perfectly ordered crystals, without zero-point energy, spin–orbit coupling, a Hubbard U or long-range dispersion forces."}, "structure": {"cell": {"a": 13.394, "b": 5.615, "c": 8.496}, "sites": [["Na", "4c", 0.1045, 0.25, 0.0179], ["Sc", "4c", 0.3928, 0.25, 0.1944], ["Se", "4c", 0.2108, 0.25, 0.4965], ["Se", "4c", 0.4372, 0.25, 0.7827], ["O", "4c", 0.3324, 0.25, 0.429], ["O", "4c", 0.4678, 0.25, 0.9787], ["O", "8d", -0.0054, 0.5133, 0.2064], ["O", "8d", 0.2156, 0.0074, 0.6219]], "relaxed_in": "RPBE", "starting_structure": "a measured one from the Crystallography Open Database", "before_relaxation": {"space_group": "Pnma", "cell": {"a": 12.807, "b": 5.465, "c": 8.141}, "sites": [["Na", "4c", 0.1139, 0.25, 0.0119], ["Sc", "4c", 0.4001, 0.25, 0.1999], ["Se", "4c", 0.2076, 0.25, 0.4948], ["Se", "4c", 0.4312, 0.25, 0.7818], ["O", "4c", 0.3338, 0.25, 0.4359], ["O", "4c", 0.4751, 0.25, 0.9762], ["O", "8d", 0.0029, 0.5123, 0.1993], ["O", "8d", 0.2102, 0.0089, 0.6233]]}}, "values": {"volume_Å3_per_atom": 15.98, "density_g_per_cm3": 3.35, "formation_energy_eV_per_atom": -1.585, "band_gap_eV": 3.93, "least_direct_gap_eV": 3.93, "magnetic_order": "none"}, "measured": ["Measured at 298 K: a = 12.807 Å, b = 5.465 Å and c = 8.141 Å (Song and Ok, Inorganic Chemistry, 2015; COD 4342919). The relaxed volume is 12.1% larger. In the measured cell, the relaxed fractional coordinates put every atom within 0.13 Å of its measured place."], "notes_on_the_results": {"notes": ["Relaxed NaSc(SeO₃)₂: space group Pnma, 40 atoms in the primitive cell, 15.98 Å³ per atom, 3.35 g/cm³", "Neighbours: Na has 8 O at 2.63 to 3.03 Å. Sc has 6 O at 2.09 to 2.18 Å [ScO₆ octahedron, angles 83 to 94°]. Se1 and Se2 have 3 O at 1.71 to 1.74 Å [SeO₃ trigonal pyramid]. O1 has 1 Se at 1.73 Å, 1 Sc at 2.15 Å (Se–O–Sc 131°) and 2 Na at 3.03 Å. O2 has 1 Se at 1.71 Å and 1 Sc at 2.09 Å (Se–O–Sc 137°). O3 has 1 Se at 1.74 Å, 1 Sc at 2.18 Å (Se–O–Sc 135°) and 2 Na at 2.63 and 2.68 Å. O4 has 1 Se at 1.73 Å, 1 Sc at 2.14 Å (Se–O–Sc 133°) and 1 Na at 2.95 Å. The shortest Na–Sc distance is 3.74 Å and Na–Na 3.98 Å.", "Formation energy: −1.585 eV per atom, from bcc Na (space group Im-3m), hcp Sc (space group P6_3/mmc, ferromagnetic in RPBE, unlike the real metal), trigonal Se (space group P3_121) and O₂ molecules.", "Magnetism: no moments survive from a start with parallel spins.", "Band gap (RPBE): 3.93 eV, direct, at Γ."]}, "run_times": {"this_calculation": ["The learned potential PET-MAD, first guess at the structure, which DFT may not use (40 atoms): 17 s on 4 vCPUs (AMD EPYC).", "RPBE single point (40 atoms, 24 k-points, spin-polarised): 32 s on 4 vCPUs (AMD EPYC).", "RPBE single point (40 atoms, 60 k-points): 7 s on 16 vCPUs (AMD EPYC).", "RPBE relaxation (40 atoms, 24 k-points, 9 steps): 28 s on 16 vCPUs (AMD EPYC).", "RPBE single point with band energies (40 atoms, 16 k-points, bands at 46 k-points): 15 s on 16 vCPUs (AMD EPYC).", "RPBE single point with band energies (40 atoms, 16 k-points, bands at 6 k-points): 18 s on 4 vCPUs (AMD EPYC).", "Together these used 18 vCPU-minutes."]}}